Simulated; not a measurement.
{"material": "amorphous SiO₂/largely crystalline HfO₂ with an oxide layer of Zr, at 10.9×10¹⁴ cations/cm²", "family": "thinner and thicker dipole layers between amorphous silica and largely crystalline hafnia", "design": {"dopant": "Zr", "codopant": null, "share": 50, "cations": 12}, "added_cations_1e14_per_cm2": {"Zr": 10.88}, "method": "Learned potentials made this structure. NEP89 quenched the two films, and PET-MAD relaxed them, and then, with every mass set to 25 u, melted the middle of the stack at 5000 K, held it at 3200 K for 4.5 ps, cooled it to 1400 K in 9 ps and then to 100 K, and relaxed it. r²SCAN at 500 eV (PAW, Γ point, dipole correction) then relaxed it for up to 12 steps, towards 0.12 eV/Å. Atoms tagged 0 stayed where the potentials put them, and those tagged 2 moved as one body. The undoped stacks' and crystalline oxides' values were calculated beforehand in the DFT code, with the same PAW files. A threshold shift is the vacuum step of a blank, which is the same stack with a layer of HfO₂, less this stack's. The blank's layer has as many cations as this one. What HSE06 adds to the blank is taken from a blank with eight. No cell was tested for whether bonds still join the silica to the hafnia.", "check_against_measurements": "At this dose the method failed its check. With La, Al and Y, mean shifts from the blank were 0.37 V off, where predicting no shift gives 0.29, though the three came out in the measured order. From the stack with no layer, which wasn't the check's zero, they were 0.20 V off. The measured values were interpolated or scaled from other doses, and the other elements and quantities are unchecked at this one. No measured shift was compared for Zr.", "limits": "There is no silicon channel, gate metal or fixed charge, and the layer was put at the interface by hand. The potentials have no explicit long-range electrostatics. PET-MAD's energies favour large dipoles more than r²SCAN's do, so it probably exaggerates differences between layers. The slab's free faces can set its gap. The melt's height is fixed by an assumed volume for each oxide, which the added thickness mostly repeats.", "note": "This is one small glass. Its step scatters from glass to glass by 0.6 to 1.2 V, depending on the layer, so only the mean of many is a prediction. A state's shares are as the DFT code divides it among the atoms, and another division would give other shares.", "zero_of_the_shifts": "The blank only adds HfO₂ to HfO₂, which should shift nothing, yet its vacuum step lies 0.41 ± 0.05 V from that of the stack with no layer, for an unknown cause. So the zero of these shifts is unsure by about that much, and those from the blank were mostly more negative than the measured ones. This layer's mean shift is negative from the blank and positive from the stack with no layer, so the calculation doesn't show which way it moves a threshold.", "threshold_shift_of_all_cells_V": {"mean": -0.118, "standard_error": 0.066, "cells": 128, "mean_from_the_stack_with_no_layer": 0.292}, "r2SCAN": {"vacuum_step_hafnia_less_silica_eV": -1.693, "slab_gap_eV": 3.896, "highest_filled_state_shares": {"Si": 0.0, "O": 0.96, "Hf": 0.04, "Zr": 0.0}, "lowest_empty_state_shares": {"Si": 0.02, "O": 0.34, "Hf": 0.01, "Zr": 0.63}, "threshold_shift_V": -0.236, "largest_force_left_eV_per_angstrom": 0.091, "dopants": {"Zr": {"effective_coordination_number": 5.17, "oxygen_bond_angstrom": 2.083, "share_of_its_oxygens_on_Si": 0.51, "share_of_its_oxygens_on_Hf": 0.36}}, "Si_O_Si_bridges": 36, "oxygens_on_one_Si": 24, "O_O_bonds": 0}, "structure_from_the_learned_potentials": {"cell_angstrom": [10.5, 10.5, 31.0], "elements": "Si Si O O Si O O Si O Si Si Si O O O O Si Si O O O O Si O O O O O Si O Si O O O O O Si O Si O Si O O O O O O O O O Si O Si Si Si Si O Si O O O O O Si Si O O O O O O Si O Hf O Hf O O O O O O O O O Hf O Hf Hf O O O O O O Hf Hf O Hf Hf O O O O O O Hf Hf O Hf Hf Hf O O Hf O Hf O O Hf O Hf O O Hf Hf O Hf O O O O O O Hf O O O O Hf O Hf O O Zr O O O Zr O O O O O O Zr O O Zr Zr Zr Zr O O Zr Zr Zr O O O Zr O Zr O O O O O O O", "tags": "011000010001101000101101010110100101011010111000000101110001111011010101222121111121211212211212111121122221112122212222222212112221112211221111111111111111111111111111111111111111", "positions_angstrom": [[4.136, 7.156, 6.535], [5.821, 4.092, 15.141], [8.838, 6.158, 12.875], [8.192, 3.64, 8.854], [0.783, 10.255, 6.187], [3.46, 0.611, 9.219], [5.888, 6.121, 8.754], [2.744, 3.234, 14.708], [10.328, 5.417, 8.132], [1.398, 2.364, 6.681], [1.23, 7.497, 6.106], [6.718, 9.021, 13.438], [6.632, 3.147, 16.143], [1.045, 3.868, 6.257], [3.465, 2.449, 10.802], [9.166, 0.664, 9.052], [3.33, 0.616, 7.612], [4.938, 7.411, 9.151], [8.692, 0.534, 17.186], [4.761, 0.127, 7.073], [4.403, 3.404, 14.642], [7.028, 8.505, 11.925], [5.347, 4.935, 7.732], [3.136, 10.31, 11.708], [4.253, 4.158, 8.641], [5.178, 9.454, 13.426], [7.31, 9.97, 7.288], [1.48, 6.134, 9.756], [9.497, 10.164, 13.48], [4.71, 5.647, 6.416], [7.49, 4.153, 10.296], [0.608, 2.029, 8.062], [0.932, 1.259, 5.552], [1.18, 0.834, 10.373], [3.703, 7.352, 8.094], [3.453, 4.926, 11.051], [5.804, 9.42, 7.356], [5.913, 3.695, 10.498], [8.136, 9.863, 18.206], [8.168, 1.87, 6.907], [10.499, 1.583, 9.497], [9.794, 10.191, 6.784], [8.196, 3.743, 11.754], [6.82, 4.561, 13.91], [2.151, 7.146, 11.968], [0.265, 6.257, 5.663], [1.03, 7.616, 7.736], [5.348, 8.243, 6.288], [2.071, 10.156, 7.206], [5.714, 8.797, 8.86], [7.937, 3.423, 7.28], [10.283, 2.848, 10.467], [8.584, 0.428, 7.53], [2.796, 0.942, 10.615], [4.278, 3.759, 10.241], [2.048, 5.717, 11.172], [6.418, 3.913, 7.103], [10.377, 4.962, 6.57], [2.784, 7.264, 5.678], [4.466, 7.605, 10.701], [9.894, 1.059, 12.771], [7.661, 5.76, 10.422], [4.524, 8.098, 16.058], [0.256, 6.779, 8.901], [8.274, 4.606, 13.178], [7.884, 10.082, 13.806], [2.973, 2.084, 6.982], [9.742, 7.626, 9.788], [0.846, 8.879, 5.336], [9.53, 3.877, 13.89], [8.918, 4.305, 6.325], [5.394, 7.124, 15.068], [3.626, 0.334, 25.6], [10.246, 7.332, 24.136], [6.112, 2.082, 23.836], [9.1, 5.514, 21.528], [6.109, 5.581, 23.844], [4.831, 7.311, 22.004], [7.47, 0.746, 21.841], [4.748, 3.759, 21.976], [5.024, 5.481, 20.187], [4.837, 9.171, 20.09], [0.86, 9.08, 23.844], [9.329, 4.297, 18.872], [0.858, 5.583, 23.85], [4.305, 5.536, 18.182], [0.277, 8.791, 20.147], [2.333, 2.083, 25.228], [6.216, 0.31, 20.425], [8.874, 3.831, 25.605], [8.835, 2.087, 23.641], [8.886, 10.269, 19.615], [2.666, 8.812, 19.01], [3.588, 2.089, 23.644], [7.411, 2.163, 19.523], [10.245, 3.832, 24.133], [3.408, 2.038, 21.493], [2.369, 7.303, 21.333], [0.742, 0.316, 19.912], [8.784, 2.158, 21.426], [6.11, 9.081, 23.841], [0.269, 5.741, 20.407], [8.367, 8.292, 17.86], [3.586, 9.08, 23.648], [3.624, 3.831, 25.603], [8.832, 5.581, 23.648], [2.332, 5.581, 25.233], [3.379, 9.05, 21.525], [4.923, 1.959, 20.126], [9.079, 9.165, 21.459], [2.331, 9.08, 25.232], [0.83, 3.829, 19.839], [8.874, 0.334, 25.595], [8.873, 7.332, 25.606], [7.581, 9.08, 25.229], [10.083, 3.763, 21.985], [10.249, 0.332, 24.128], [6.433, 3.83, 25.654], [3.583, 5.581, 23.646], [7.582, 2.083, 25.225], [3.623, 7.331, 25.601], [4.998, 0.332, 24.13], [6.435, 0.334, 25.654], [1.183, 3.83, 25.66], [3.388, 5.476, 21.513], [7.58, 5.58, 25.231], [9.705, 7.359, 22.106], [6.103, 3.659, 20.24], [1.186, 0.333, 25.654], [1.183, 7.334, 25.664], [6.432, 7.332, 25.657], [2.234, 0.191, 21.354], [4.724, 0.296, 22.018], [1.075, 0.529, 17.894], [4.995, 3.831, 24.129], [8.835, 9.078, 23.646], [5.503, 7.255, 18.419], [10.1, 0.375, 21.932], [0.861, 2.084, 23.841], [4.995, 7.33, 24.13], [7.6, 3.928, 21.498], [6.033, 7.399, 20.373], [2.031, 8.24, 14.102], [2.234, 3.804, 21.505], [4.396, 9.097, 17.959], [0.858, 5.124, 12.144], [9.83, 8.716, 12.667], [0.057, 6.444, 17.844], [2.657, 6.798, 15.348], [6.719, 4.592, 18.487], [4.205, 3.612, 17.842], [10.232, 2.085, 19.977], [2.672, 5.467, 19.518], [7.15, 8.883, 21.044], [1.339, 3.775, 17.879], [0.17, 4.776, 16.51], [2.788, 6.676, 17.354], [5.422, 5.619, 15.868], [0.129, 2.924, 12.442], [8.004, 3.14, 17.648], [8.519, 6.27, 18.183], [2.934, 2.097, 17.759], [0.541, 6.407, 15.096], [8.616, 5.167, 16.543], [8.402, 7.338, 11.241], [0.48, 7.099, 13.252], [3.723, 8.522, 12.358], [2.172, 2.12, 15.81], [6.514, 10.066, 18.439], [4.009, 0.45, 17.54], [10.494, 0.999, 16.326], [7.83, 6.44, 20.205], [1.404, 7.204, 19.315], [4.266, 6.826, 13.913], [9.758, 2.856, 16.44], [6.775, 7.747, 14.532], [2.25, 2.047, 19.7], [1.942, 2.837, 13.358], [10.313, 10.164, 14.888], [2.253, 4.692, 15.303]]}, "structure_after_r2SCAN": {"cell_angstrom": [10.5, 10.5, 31.0], "elements": "Si Si O O Si O O Si O Si Si Si O O O O Si Si O O O O Si O O O O O Si O Si O O O O O Si O Si O Si O O O O O O O O O Si O Si Si Si Si O Si O O O O O Si Si O O O O O O Si O Hf O Hf O O O O O O O O O Hf O Hf Hf O O O O O O Hf Hf O Hf Hf O O O O O O Hf Hf O Hf Hf Hf O O Hf O Hf O O Hf O Hf O O Hf Hf O Hf O O O O O O Hf O O O O Hf O Hf O O Zr O O O Zr O O O O O O Zr O O Zr Zr Zr Zr O O Zr Zr Zr O O O Zr O Zr O O O O O O O", "tags": "011000010001101000101101010110100101011010111000000101110001111011010101222121111121211212211212111121122221112122212222222212112221112211221111111111111111111111111111111111111111", "positions_angstrom": [[4.136, 7.156, 6.535], [6.017, 3.963, 15.067], [8.972, 6.064, 12.834], [8.192, 3.64, 8.854], [0.783, 10.255, 6.187], [3.46, 0.611, 9.219], [5.888, 6.121, 8.754], [2.947, 3.124, 14.601], [10.328, 5.417, 8.132], [1.398, 2.364, 6.681], [1.23, 7.497, 6.106], [6.82, 8.975, 13.38], [6.904, 3.023, 16.008], [1.045, 3.868, 6.257], [3.477, 2.443, 10.793], [9.166, 0.664, 9.052], [3.33, 0.616, 7.612], [4.938, 7.411, 9.151], [9.022, 0.49, 17.052], [4.761, 0.127, 7.073], [4.605, 3.287, 14.544], [7.126, 8.539, 11.846], [5.347, 4.935, 7.732], [3.166, 10.308, 11.718], [4.253, 4.158, 8.641], [5.274, 9.378, 13.409], [7.31, 9.97, 7.288], [1.468, 6.121, 9.76], [9.604, 10.056, 13.462], [4.71, 5.647, 6.416], [7.487, 4.136, 10.282], [0.608, 2.029, 8.062], [0.932, 1.259, 5.552], [1.192, 0.832, 10.386], [3.703, 7.352, 8.094], [3.499, 4.928, 11.029], [5.804, 9.42, 7.356], [5.92, 3.66, 10.482], [8.502, 9.775, 18.035], [8.168, 1.87, 6.907], [10.509, 1.57, 9.489], [9.794, 10.191, 6.784], [8.214, 3.672, 11.689], [6.946, 4.52, 13.834], [2.187, 7.122, 11.949], [0.265, 6.257, 5.663], [1.03, 7.616, 7.736], [5.348, 8.243, 6.288], [2.071, 10.156, 7.206], [5.714, 8.797, 8.86], [7.937, 3.423, 7.28], [10.32, 2.848, 10.448], [8.584, 0.428, 7.53], [2.815, 0.934, 10.621], [4.297, 3.744, 10.228], [2.09, 5.697, 11.151], [6.418, 3.913, 7.103], [10.377, 4.962, 6.57], [2.784, 7.264, 5.678], [4.481, 7.601, 10.705], [10.01, 0.953, 12.754], [7.651, 5.74, 10.44], [4.768, 7.977, 15.957], [0.256, 6.779, 8.901], [8.391, 4.517, 13.094], [7.994, 10.007, 13.812], [2.973, 2.084, 6.982], [9.74, 7.632, 9.769], [0.846, 8.879, 5.336], [9.624, 3.738, 13.781], [8.918, 4.305, 6.325], [5.586, 6.982, 14.956], [4.056, 0.205, 25.434], [10.676, 7.202, 23.97], [6.542, 1.953, 23.67], [9.515, 5.391, 21.36], [6.54, 5.452, 23.677], [5.249, 7.175, 21.841], [7.913, 0.578, 21.686], [5.182, 3.636, 21.817], [5.424, 5.352, 20.021], [5.247, 9.04, 19.936], [1.291, 8.951, 23.678], [9.73, 4.173, 18.664], [1.288, 5.454, 23.683], [4.681, 5.413, 18.025], [0.663, 8.656, 20.004], [2.763, 1.954, 25.062], [6.637, 0.185, 20.276], [9.304, 3.702, 25.438], [9.265, 1.958, 23.474], [9.271, 10.136, 19.446], [3.044, 8.736, 18.932], [4.018, 1.96, 23.478], [7.836, 2.052, 19.399], [10.676, 3.703, 23.967], [3.841, 1.896, 21.334], [2.784, 7.17, 21.188], [1.167, 0.163, 19.762], [9.203, 2.015, 21.259], [6.541, 8.952, 23.675], [0.694, 5.596, 20.276], [8.718, 8.209, 17.649], [4.016, 8.951, 23.481], [4.054, 3.702, 25.436], [9.262, 5.452, 23.482], [2.762, 5.452, 25.067], [3.786, 8.918, 21.361], [5.346, 1.85, 19.96], [9.473, 9.045, 21.3], [2.762, 8.951, 25.065], [1.241, 3.673, 19.747], [9.304, 0.205, 25.428], [9.303, 7.203, 25.44], [8.011, 8.951, 25.063], [10.508, 3.629, 21.802], [10.679, 0.203, 23.961], [6.863, 3.701, 25.488], [4.013, 5.452, 23.48], [8.013, 1.954, 25.058], [4.053, 7.202, 25.435], [5.429, 0.203, 23.964], [6.866, 0.205, 25.488], [1.613, 3.701, 25.494], [3.807, 5.349, 21.357], [8.011, 5.451, 25.065], [10.096, 7.231, 21.943], [6.532, 3.548, 20.111], [1.616, 0.204, 25.488], [1.613, 7.205, 25.498], [6.863, 7.203, 25.49], [2.657, 0.06, 21.223], [5.156, 0.169, 21.85], [1.428, 0.409, 17.742], [5.425, 3.702, 23.963], [9.265, 8.949, 23.48], [5.896, 7.137, 18.253], [10.524, 0.243, 21.762], [1.291, 1.954, 23.675], [5.426, 7.2, 23.964], [8.029, 3.802, 21.357], [6.429, 7.274, 20.202], [2.228, 8.176, 14.082], [2.671, 3.659, 21.369], [4.761, 9.0, 17.833], [0.952, 5.067, 12.154], [9.901, 8.612, 12.645], [0.37, 6.366, 17.767], [2.865, 6.701, 15.274], [7.076, 4.462, 18.332], [4.536, 3.511, 17.616], [10.654, 1.936, 19.827], [3.069, 5.325, 19.385], [7.556, 8.743, 20.865], [1.718, 3.611, 17.785], [0.505, 4.646, 16.507], [3.08, 6.562, 17.273], [5.623, 5.493, 15.802], [0.258, 2.812, 12.399], [8.35, 3.014, 17.468], [8.826, 6.186, 18.007], [3.296, 1.976, 17.607], [0.767, 6.306, 15.073], [8.932, 5.035, 16.413], [8.46, 7.293, 11.244], [0.567, 7.001, 13.258], [3.754, 8.518, 12.374], [2.45, 1.965, 15.683], [6.881, 9.965, 18.288], [4.363, 0.331, 17.367], [10.853, 0.892, 16.178], [8.224, 6.293, 20.039], [1.791, 7.068, 19.185], [4.427, 6.672, 13.84], [10.113, 2.747, 16.289], [6.94, 7.627, 14.382], [2.674, 1.893, 19.559], [2.1, 2.747, 13.276], [10.492, 10.0, 14.819], [2.454, 4.563, 15.233]]}, "run_times": ["melt and quench of 2 cells with the learned potential PET-MAD, 64 runs (180 atoms): 3,702 to 5,894 s each on 4 vCPUs (AMD EPYC, Intel Xeon).", "r²SCAN relaxation, 128 runs (180 atoms): 91 to 1,520 s each on 16 vCPUs (AMD EPYC, Intel Xeon).", "HSE06 single point, 4 runs (180 atoms): 464 to 622 s each on 16 vCPUs (AMD EPYC)."]}